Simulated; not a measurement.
{"formula": "ScHf3Pt4", "space_group": "Pm", "property": "relaxed structure and formation energy", "method": {"name": "r²SCAN", "program": "dft", "known_error": "On alloys and other crystals with few anions or none in our tests, it missed measured formation enthalpies by 0.05 eV per atom and volumes by 1.5% on average. Its competing phases and elements may have used any of our builds. Put on one zero, their energies agreed within 0.13 meV per atom in nine of ten, but about one magnetic run in fifty ended in another state."}, "notes": ["A learned potential took the relaxation's first steps, and DFT finished it. No distortion of lower symmetry was looked for, except any that an order of spins or orbitals brings, so the crystal may be unstable against one.", "The values with spin–orbit coupling rest on a further run, with no atom moved. All the others leave it out.", "The hull is built from a list of measured and predicted phases of these elements, in the same method. Most of those were relaxed by a learned potential and then loosely by DFT, which in a few left the potential's cell as it was.", "In our tests the cohesive energies of 22 transition metals missed by 0.4 eV per atom on average, and a compound carries its elements' errors in proportion.", "The states at the Fermi level are averaged over about 0.1 eV.", "A label such as Hf1 counts that element's sites, in the structure's order.", "The formation energy is relative to hcp Sc (ferromagnetic in r²SCAN, unlike the real metal; the moments lower that metal by about 40 meV per Sc atom), hcp Hf and fcc Pt.", "Our list of phases has no other structure of this formula, so none was compared."], "structure": {"cell": {"a": 5.372, "b": 4.377, "c": 6.339, "beta": 90.37}, "sites": [["Sc", "1a", 0, 0, 0], ["Hf", "1a", 0.2114, 0, 0.4992], ["Hf", "1b", 0.497, 0.5, 0.1438], ["Hf", "1b", 0.7138, 0.5, 0.6435], ["Pt", "1a", 0.5154, 0, 0.8659], ["Pt", "1a", 0.6891, 0, 0.3652], ["Pt", "1b", 0.0186, 0.5, 0.2827], ["Pt", "1b", 0.1946, 0.5, 0.7728]], "relaxed_in": "r²SCAN", "before_relaxation": {"source": "a guess, made by putting other elements into another crystal's structure, and relaxing or resizing it with learned potentials", "space_group": "Pm", "cell": {"a": 5.41, "b": 4.386, "c": 6.272, "beta": 90.2}, "sites": [["Sc", "1a", 0, 0, 0], ["Hf", "1a", 0.2138, 0, 0.4995], ["Hf", "1b", 0.4981, 0.5, 0.1434], ["Hf", "1b", 0.7154, 0.5, 0.6445], ["Pt", "1a", 0.5199, 0, 0.8632], ["Pt", "1a", 0.6876, 0, 0.3653], ["Pt", "1b", 0.0232, 0.5, 0.2828], ["Pt", "1b", 0.193, 0.5, 0.7752]]}}, "values": {"formation_energy_eV_per_atom": -1.227, "energy_above_hull_meV_per_atom": 19, "cohesive_energy_eV_per_atom": 6.96, "band_gap_eV": 0.0, "states_at_fermi_level_per_eV_per_atom": 0.74, "unenhanced_sommerfeld_coefficient_mJ_per_K2_per_mol_of_atoms": 1.73, "density_g_per_cm3": 15.16, "volume_Å3_per_atom": 18.63, "magnetic_order": "none", "formation_energy_with_spin_orbit_eV_per_atom": -1.222, "band_gap_with_spin_orbit_eV": 0.0, "states_at_fermi_level_with_spin_orbit_per_eV_per_atom": 0.71, "dimensions_of_bonding": 3, "is_polar": true, "nearest_neighbours_Å": {"Hf–Pt": 2.7, "Sc–Pt": 2.73}, "neighbours": {"Sc": "7 Pt at 2.73 to 2.90 Å and 8 Hf at 3.35 to 3.60 Å", "Hf1 and Hf3": "7 Pt at 2.70 to 2.93 Å, 2 Sc at 3.35 to 3.50 Å and 6 Hf at 3.37 to 3.59 Å", "Hf2": "7 Pt at 2.72 to 2.93 Å, 4 Hf (1 at 3.37, 1 at 3.39 and 2 at 3.50 Å) and 4 Sc (2 at 3.57 and 2 at 3.60 Å)", "Pt1": "2 Sc at 2.73 and 2.90 Å, 5 Hf (2 at 2.81, 2 at 2.82 and 1 at 2.83 Å) and 4 Pt (2 at 2.85, 1 at 3.29 and 1 at 3.31 Å)", "Pt2": "6 Hf at 2.71 to 2.93 Å, 1 Sc at 2.86 Å and 4 Pt (2 at 2.86, 1 at 3.29 and 1 at 3.31 Å)", "Pt3 and Pt4": "5 Hf at 2.70 to 2.93 Å, 2 Sc at 2.82 to 2.83 Å and 3 Pt (2 at 2.85 to 2.86 and 1 at 3.24 Å)"}, "lowest_mixture_of_other_formulas": [{"formula": "HfPt", "space_group": "Cmcm", "share_of_atoms": 0.75, "formation_energy_eV_per_atom": -1.221, "structure_is_from": "the Materials Project"}, {"formula": "ScPt", "space_group": "Cmcm", "share_of_atoms": 0.25, "formation_energy_eV_per_atom": -1.32, "structure_is_from": "OQMD"}], "energy_above_that_mixture_meV_per_atom": 19}, "notes_on_the_results": {"notes": ["The ScPt in the mixture lies 15 meV per atom below a measured form, which is in space group Pm-3m (COD 1523662).", "The relaxed crystal is itself among the listed phases, one built by analogy with a form of ScHf₃Si₄.", "No lower state came from starting with parallel spins."]}, "run_times": {"relaxation_and_ground_state": ["The learned potential PET-MAD, first guess at the structure, which DFT may not use (8 atoms): 11 s on 4 vCPUs (AMD EPYC).", "r²SCAN single point, 4 runs (8 atoms): from 14 s (224 k-points, light settings) to 26 s (224 k-points, spin-polarised, light settings) on 4 vCPUs (AMD EPYC), summing to 79 s.", "r²SCAN single point (8 atoms, 576 k-points): 20 s on 16 vCPUs (AMD EPYC).", "r²SCAN relaxation, 2 runs (8 atoms, 6 steps): 21 s (240 k-points) and 34 s (576 k-points) on 16 vCPUs (AMD EPYC).", "r²SCAN single point with band energies (8 atoms, 288 k-points, bands at 420 k-points): 36 s on 16 vCPUs (AMD EPYC).", "r²SCAN single point with density of states (8 atoms, 160 k-points, 1,280-point k-mesh for the density of states): 17 s on 16 vCPUs (AMD EPYC).", "r²SCAN+SOC single point with density of states (8 atoms, 160 k-points, 1,280-point k-mesh for the density of states): 79 s on 16 vCPUs (AMD EPYC).", "Together these used 61 vCPU-minutes."]}}